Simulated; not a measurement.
{"material": "amorphous SiO₂/largely crystalline HfO₂ with an oxide layer of 75% Be and 25% Ca", "family": "dipole layers between amorphous silica and largely crystalline hafnia", "design": {"dopant": "Be", "codopant": "Ca", "share": 25}, "added_cations_1e14_per_cm2": {"Be": 5.44, "Ca": 1.81}, "method": "Learned potentials made this structure. NEP89 quenched the two films, and PET-MAD relaxed them, and then, with every mass set to 25 u, melted the middle of the stack at 5000 K, held it at 3200 K for 4.5 ps, cooled it to 1400 K in 9 ps and then to 100 K, and relaxed it. r²SCAN at 500 eV (PAW, Γ point, dipole correction) then relaxed it for up to 12 steps, towards 0.12 eV/Å. Atoms tagged 0 stayed where the potentials put them, and those tagged 2 moved as one body. The undoped stacks' and crystalline oxides' values were calculated beforehand in the DFT code, with the same PAW files. A threshold shift is the vacuum step of a blank, which is the same stack with a layer of HfO₂, less this stack's.", "check_against_measurements": "This method missed its check: for six elements, differences between mean shifts were 0.32 V off, where 0.25 was allowed and predicting no change gives 0.44. That supports a large change's direction, and not its size. The other quantities are unchecked. No measured shift was compared for Be. No measured shift was compared for Ca.", "limits": "There is no silicon channel, gate metal or fixed charge, and the layer was put at the interface by hand. The potentials have no explicit long-range electrostatics. PET-MAD's energies favour large dipoles more than r²SCAN's do, so it probably exaggerates differences between layers. The slab's free faces can set its gap. The melt's height is fixed by an assumed volume for each oxide, which the added thickness mostly repeats.", "note": "This is one small glass. Its step scatters from glass to glass by 0.6 to 1.2 V, depending on the layer, so only the mean of many is a prediction. A state's shares are as the DFT code divides it among the atoms, and another division would give other shares.", "zero_of_the_shifts": "The blank only adds HfO₂ to HfO₂, which should shift nothing, yet its vacuum step lies 0.26 ± 0.05 V from that of the stack with no layer, for an unknown cause. So the zero of these shifts is unsure by about that much, and those from the blank were mostly more negative than the measured ones. This layer's mean shift is negative from the blank and positive from the stack with no layer, so the calculation doesn't show which way it moves a threshold.", "threshold_shift_of_all_cells_V": {"mean": -0.222, "standard_error": 0.069, "cells": 128, "mean_from_the_stack_with_no_layer": 0.042}, "r2SCAN": {"vacuum_step_hafnia_less_silica_eV": -1.05, "slab_gap_eV": 4.318, "highest_filled_state_shares": {"Si": 0.04, "O": 0.94, "Hf": 0.0, "Be": 0.0, "Ca": 0.02}, "lowest_empty_state_shares": {"Si": 0.0, "O": 0.4, "Hf": 0.59, "Be": 0.0, "Ca": 0.0}, "threshold_shift_V": -0.816, "largest_force_left_eV_per_angstrom": 0.207, "dopants": {"Be": {"effective_coordination_number": 3.12, "oxygen_bond_angstrom": 1.578, "share_of_its_oxygens_on_Si": 0.44, "share_of_its_oxygens_on_Hf": 0.62}, "Ca": {"effective_coordination_number": 4.35, "oxygen_bond_angstrom": 2.309, "share_of_its_oxygens_on_Si": 0.8, "share_of_its_oxygens_on_Hf": 0.4}}, "Si_O_Si_bridges": 42, "oxygens_on_one_Si": 12, "O_O_bonds": 0}, "structure_from_the_learned_potentials": {"cell_angstrom": [10.5, 10.5, 28.0], "elements": "Si O O O O Si O Si O O O O O O O O Si O O O O Si Si O Si Si Si Si O O O O O O O O O Si O O O Si Si O O O Si O Si Si Si Si O O Si O O O O O O O Si Si O O Si Si O Si O O O O O O O Hf O O O O O O Hf Hf Hf Hf Hf Hf Hf O O Hf Hf Hf Hf Hf Hf Hf Hf Hf Hf O O O O O Hf O O O Hf O O Hf O O O O O O O O O O O O O Hf O O Hf O O O O O Hf O O O O O O Be Ca O Be O O Be O Ca Be Be O Be O O", "tags": "0000011001100101111111111000100010000001101111100111010010010100111111102211121211121211122221211111122122122111212211122212221222112222111221121111111111111111", "positions_angstrom": [[9.438, 1.567, 7.46], [3.667, 6.087, 7.619], [10.252, 8.343, 5.84], [7.912, 2.169, 7.613], [0.241, 3.894, 8.741], [1.109, 7.537, 14.274], [5.128, 9.06, 14.945], [0.986, 3.529, 7.368], [6.335, 0.138, 7.374], [3.542, 6.419, 11.59], [4.04, 0.492, 10.93], [3.45, 8.221, 9.143], [4.907, 9.695, 5.483], [10.126, 10.312, 11.839], [9.073, 8.654, 8.339], [2.625, 4.275, 12.769], [2.158, 5.652, 11.953], [6.674, 10.41, 10.879], [1.239, 5.442, 10.625], [3.9, 0.013, 13.562], [2.07, 9.544, 12.062], [5.1, 6.689, 11.255], [7.039, 8.932, 11.474], [1.377, 6.566, 13.003], [10.329, 5.009, 9.864], [6.342, 1.71, 7.73], [2.511, 9.424, 8.553], [1.383, 8.343, 6.043], [10.336, 8.438, 13.771], [2.467, 2.821, 7.49], [5.47, 8.047, 7.423], [5.261, 2.635, 6.914], [6.059, 3.776, 13.905], [9.355, 0.16, 6.679], [1.267, 4.969, 6.694], [10.402, 2.577, 6.604], [9.43, 6.233, 9.08], [3.481, 10.419, 5.894], [10.253, 1.352, 8.854], [1.624, 10.136, 9.71], [5.331, 6.523, 9.653], [2.72, 5.62, 6.373], [6.613, 2.398, 13.138], [9.458, 4.264, 11.021], [5.832, 1.792, 9.281], [5.618, 8.176, 11.724], [1.914, 2.931, 13.49], [7.583, 8.795, 6.094], [6.082, 9.27, 6.559], [5.542, 1.088, 10.693], [3.049, 0.354, 12.222], [9.269, 7.751, 9.622], [2.229, 6.995, 5.609], [0.093, 8.153, 10.514], [9.071, 9.065, 6.75], [2.196, 9.582, 5.324], [0.4, 3.34, 13.816], [1.453, 8.596, 7.649], [3.56, 4.339, 5.706], [5.989, 5.647, 12.097], [3.37, 10.364, 7.535], [8.209, 5.208, 13.428], [4.518, 7.212, 8.432], [3.714, 2.834, 6.393], [9.254, 0.212, 14.438], [5.902, 6.198, 14.744], [9.416, 9.654, 13.261], [6.626, 5.328, 13.562], [2.113, 1.687, 12.418], [0.839, 9.507, 10.993], [5.68, 2.231, 11.816], [3.457, 1.497, 5.463], [0.33, 9.826, 20.649], [3.835, 2.052, 20.857], [9.088, 3.009, 15.585], [2.076, 0.663, 18.601], [7.219, 8.299, 16.903], [7.334, 0.58, 22.238], [5.655, 3.35, 19.02], [7.329, 9.826, 20.651], [2.006, 8.638, 18.973], [5.715, 5.944, 18.349], [0.218, 8.713, 16.999], [5.581, 6.986, 22.669], [7.432, 4.569, 18.439], [3.833, 0.578, 22.237], [9.014, 1.127, 16.162], [7.3, 9.881, 18.436], [1.972, 7.307, 17.262], [2.082, 8.417, 21.134], [9.082, 3.17, 21.153], [9.08, 4.544, 22.623], [2.083, 1.73, 22.673], [9.102, 7.271, 17.262], [5.582, 8.416, 21.133], [0.308, 10.06, 18.447], [2.205, 2.122, 17.04], [5.572, 1.979, 17.409], [5.365, 7.551, 16.268], [4.003, 4.838, 18.434], [3.724, 10.011, 18.524], [7.331, 5.836, 22.248], [3.831, 5.837, 22.248], [3.786, 8.533, 17.179], [9.081, 6.985, 22.669], [5.58, 9.791, 22.6], [5.846, 8.414, 19.064], [2.08, 4.544, 22.622], [5.583, 3.168, 21.154], [5.568, 0.516, 18.835], [0.147, 6.382, 18.082], [0.492, 1.019, 16.682], [0.331, 5.836, 22.247], [2.428, 8.38, 14.699], [3.83, 4.576, 20.668], [0.333, 0.58, 22.237], [2.14, 3.278, 18.905], [6.869, 3.46, 16.765], [0.865, 3.751, 16.643], [0.331, 4.578, 20.667], [5.581, 4.545, 22.622], [7.332, 4.578, 20.667], [3.765, 6.127, 16.558], [0.332, 2.055, 20.858], [9.085, 9.789, 22.602], [2.08, 6.986, 22.667], [8.115, 2.684, 12.592], [3.832, 7.3, 20.852], [0.331, 7.299, 20.85], [9.082, 8.415, 21.134], [9.038, 8.697, 18.973], [9.174, 3.628, 18.941], [2.084, 3.169, 21.154], [9.083, 1.728, 22.675], [7.331, 7.299, 20.851], [7.334, 2.054, 20.859], [4.01, 3.42, 17.003], [3.912, 0.879, 16.893], [0.518, 4.518, 18.522], [5.585, 1.729, 22.676], [2.083, 9.791, 22.602], [2.325, 5.836, 18.656], [9.029, 0.564, 18.211], [3.827, 9.825, 20.649], [2.681, 2.621, 14.875], [8.061, 4.069, 15.967], [9.552, 1.933, 10.778], [8.405, 5.41, 16.6], [0.034, 3.535, 15.309], [0.806, 6.66, 15.593], [7.934, 8.001, 10.506], [3.636, 9.207, 14.437], [8.066, 6.437, 18.785], [4.033, 4.506, 14.992], [8.764, 4.134, 12.45], [5.373, 10.492, 14.264], [7.052, 0.677, 16.76], [6.647, 7.041, 19.042], [7.928, 9.154, 12.812], [6.341, 1.141, 14.104]]}, "structure_after_r2SCAN": {"cell_angstrom": [10.5, 10.5, 28.0], "elements": "Si O O O O Si O Si O O O O O O O O Si O O O O Si Si O Si Si Si Si O O O O O O O O O Si O O O Si Si O O O Si O Si Si Si Si O O Si O O O O O O O Si Si O O Si Si O Si O O O O O O O Hf O O O O O O Hf Hf Hf Hf Hf Hf Hf O O Hf Hf Hf Hf Hf Hf Hf Hf Hf Hf O O O O O Hf O O O Hf O O Hf O O O O O O O O O O O O O Hf O O Hf O O O O O Hf O O O O O O Be Ca O Be O O Be O Ca Be Be O Be O O", "tags": "0000011001100101111111111000100010000001101111100111010010010100111111102211121211121211122221211111122122122111212211122212221222112222111221121111111111111111", "positions_angstrom": [[9.438, 1.567, 7.46], [3.667, 6.087, 7.619], [10.252, 8.343, 5.84], [7.912, 2.169, 7.613], [0.241, 3.894, 8.741], [1.26, 7.558, 14.032], [5.374, 9.145, 14.694], [0.986, 3.529, 7.368], [6.335, 0.138, 7.374], [3.739, 6.461, 11.538], [4.162, 0.255, 10.749], [3.45, 8.221, 9.143], [4.907, 9.695, 5.483], [10.205, 10.341, 11.686], [9.073, 8.654, 8.339], [2.848, 4.23, 12.315], [2.325, 5.67, 11.714], [6.821, 10.434, 10.822], [1.356, 5.537, 10.417], [3.95, -0.01, 13.416], [2.145, 9.441, 11.943], [5.286, 6.755, 11.174], [7.149, 8.981, 11.477], [1.532, 6.475, 12.851], [10.378, 5.054, 9.829], [6.342, 1.71, 7.73], [2.511, 9.424, 8.553], [1.383, 8.343, 6.043], [10.51, 8.482, 13.523], [2.467, 2.821, 7.49], [5.47, 8.047, 7.423], [5.261, 2.635, 6.914], [5.936, 3.93, 13.595], [9.355, 0.16, 6.679], [1.267, 4.969, 6.694], [10.402, 2.577, 6.604], [9.43, 6.233, 9.08], [3.481, 10.419, 5.894], [10.253, 1.352, 8.854], [1.637, 10.196, 9.659], [5.435, 6.553, 9.578], [2.72, 5.62, 6.373], [6.525, 2.484, 13.035], [9.57, 4.342, 11.051], [5.838, 1.803, 9.263], [5.709, 8.249, 11.684], [2.189, 2.897, 13.069], [7.583, 8.795, 6.094], [6.082, 9.27, 6.559], [5.602, 1.006, 10.621], [3.157, 0.232, 12.032], [9.305, 7.75, 9.607], [2.229, 6.995, 5.609], [0.166, 8.128, 10.44], [9.071, 9.065, 6.75], [2.196, 9.582, 5.324], [0.686, 3.334, 13.401], [1.453, 8.596, 7.649], [3.56, 4.339, 5.706], [6.349, 5.775, 11.89], [3.37, 10.364, 7.535], [8.294, 5.021, 13.566], [4.518, 7.212, 8.432], [3.714, 2.834, 6.393], [9.549, 0.382, 14.205], [6.077, 6.358, 14.5], [9.562, 9.728, 13.133], [6.72, 5.38, 13.418], [2.257, 1.604, 12.055], [0.89, 9.486, 10.908], [5.571, 2.111, 11.782], [3.457, 1.497, 5.463], [0.772, 10.03, 20.143], [4.277, 2.256, 20.352], [9.57, 3.316, 15.262], [2.539, 0.881, 18.148], [7.703, 8.512, 16.421], [7.776, 0.784, 21.732], [6.103, 3.536, 18.46], [7.771, 10.03, 20.145], [2.404, 8.855, 18.52], [6.134, 6.163, 17.847], [0.695, 8.948, 16.531], [6.023, 7.191, 22.163], [7.881, 4.759, 17.858], [4.275, 0.782, 21.731], [9.451, 1.461, 15.854], [7.769, 10.083, 17.954], [2.336, 7.507, 16.914], [2.524, 8.621, 20.628], [9.524, 3.374, 20.648], [9.522, 4.748, 22.117], [2.525, 1.934, 22.167], [9.567, 7.462, 16.756], [6.024, 8.621, 20.628], [0.75, 10.281, 17.99], [2.657, 2.29, 16.582], [6.02, 2.188, 16.787], [5.776, 7.679, 16.087], [4.394, 5.004, 17.96], [4.181, 10.249, 18.052], [7.773, 6.041, 21.742], [4.273, 6.041, 21.742], [4.172, 8.681, 16.838], [9.523, 7.19, 22.163], [6.022, 9.995, 22.095], [6.305, 8.583, 18.535], [2.522, 4.748, 22.116], [6.025, 3.373, 20.648], [5.997, 0.727, 18.282], [0.546, 6.618, 17.772], [0.925, 1.243, 16.262], [0.773, 6.04, 21.741], [2.671, 8.243, 14.488], [4.272, 4.781, 20.163], [0.775, 0.784, 21.731], [2.592, 3.488, 18.421], [7.288, 3.687, 16.144], [1.43, 4.014, 16.128], [0.773, 4.782, 20.161], [6.023, 4.749, 22.116], [7.774, 4.783, 20.162], [4.06, 6.295, 16.231], [0.774, 2.259, 20.352], [9.527, 9.993, 22.096], [2.522, 7.19, 22.161], [8.039, 2.698, 12.455], [4.274, 7.504, 20.346], [0.773, 7.504, 20.344], [9.524, 8.62, 20.628], [9.494, 8.912, 18.48], [9.612, 3.826, 18.415], [2.526, 3.373, 20.648], [9.525, 1.933, 22.17], [7.773, 7.504, 20.345], [7.776, 2.259, 20.353], [4.401, 3.6, 16.487], [4.34, 1.016, 16.338], [0.954, 4.74, 18.052], [6.027, 1.933, 22.17], [2.525, 9.996, 22.096], [2.724, 6.023, 18.296], [9.486, 0.826, 17.855], [4.269, 10.029, 20.143], [3.014, 2.654, 14.417], [8.468, 4.427, 15.245], [9.837, 2.008, 10.813], [8.775, 5.668, 16.11], [0.492, 3.734, 14.904], [0.828, 6.753, 15.344], [8.019, 7.996, 10.545], [3.881, 9.112, 14.213], [8.514, 6.608, 18.299], [3.987, 4.778, 14.61], [8.802, 4.075, 12.396], [5.332, 10.677, 14.297], [7.558, 0.881, 16.345], [7.141, 7.214, 18.604], [8.046, 9.231, 12.804], [6.226, 1.411, 14.197]]}, "run_times": ["melt and quench of 2 cells with the learned potential PET-MAD, 64 runs (160 atoms): 3,147 to 11,234 s each on 4 vCPUs (AMD EPYC, Intel Xeon).", "r²SCAN relaxation, 128 runs (160 atoms): 100 to 1,109 s each on 16 vCPUs (AMD EPYC, Intel Xeon).", "HSE06 single point, 4 runs (160 atoms): 388 to 697 s each on 16 vCPUs (AMD EPYC, Intel Xeon)."]}